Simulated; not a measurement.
{"formula": "Ca3Pt2Zn4", "space_group": "C2/m", "property": "plasma frequency and Fermi velocity", "method": {"name": "r²SCAN", "program": "The DFT code and BoltzTraP2 26.3.1", "known_error": "In our tests on 28 metals, its plasma frequencies missed the measured ones by 13% in the median and were mostly too high, most of all in the magnets Fe and FeSn, at 1.7 and 2.6 times the measured."}, "notes": ["BoltzTraP2 interpolated the bands from 14080 irreducible k-points. The sums over the Fermi surface are at 300 K, without spin–orbit coupling. The plasma frequency is Drude's, unscreened. All electrons are taken to have one mean free path λ, which isn't calculated. Correlations that make electrons heavier are left out."], "values": {"plasma_frequency_eV": 4.2, "rms_fermi_velocity_1e5_m_per_s": 5.54, "resistivity_times_mean_free_path_1e-16_ohm_m2": 17.0, "lowest_plasma_frequency_eV": 3.37, "highest_plasma_frequency_eV": 4.95, "resistivity_times_mean_free_path_along_best_axis_1e-16_ohm_m2": 12.9, "resistivity_times_mean_free_path_along_worst_axis_1e-16_ohm_m2": 22.9}, "structure": {"cell": {"a": 10.613, "b": 4.25, "c": 9.064, "beta": 113.64}, "sites": [["Ca", "2a", 0, 0, 0], ["Ca", "4i", 0.3676, 0, 0.3106], ["Pt", "4i", 0.3518, 0, 0.7111], ["Zn", "4i", 0.1317, 0, 0.4348], ["Zn", "4i", 0.2799, 0, 0.944]], "relaxed_in": "r²SCAN", "starting_structure": "a calculated one from the Alexandria database"}, "ground_state": {"method": "r²SCAN", "program": "dft", "energy_above_hull_meV_per_atom": 73, "magnetic_order": "none"}, "notes_on_the_results": {"notes": ["The plasma frequency is 4.95 eV along b, 4.14 at 13° from the normal to the ab plane and 3.37 at 13° from a, with a root mean square of 4.20. On their own k-mesh, these sums have 0.46 states per eV and atom at the Fermi level.", "The resistivity times λ is 12.9 × 10⁻¹⁶ Ω m² along b, 17.9 at 10° from the normal to the ab plane and 22.9 at 10° from a, with a harmonic mean of 17.0."]}, "run_times": {"this_property": ["r²SCAN single point with band energies, 22 runs (9 atoms, 240 k-points): from 16 s (bands at 134 k-points) to 45 s (bands at 1,715 k-points) on 16 vCPUs (AMD EPYC), summing to 11 min.", "BoltzTraP2, band interpolation and Boltzmann transport, 4 runs (9 atoms, 6 bands): from 6 s (134 irreducible k-points) to 32 s (2,378 irreducible k-points) on 4 vCPUs (Intel Xeon), summing to 54 s.", "BoltzTraP2, band interpolation and Boltzmann transport, 2 runs (9 atoms, 6 bands): 2.0 min (6,860 irreducible k-points) and 13 min (14,080 irreducible k-points) on 32 vCPUs (AMD EPYC).", "Together these used 11 vCPU-hours."]}}